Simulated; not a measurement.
{"title": "SiH₃* → SiH₂* + H*, at the two atoms of one dimer (Si–SiH₃ and Ge–H) on Si(001)-2×1", "sort": "decomposition of an adsorbed fragment", "process": "epitaxy on Si from the vapour, or its doping, pretreatment or contamination", "equation": "SiH₃* → SiH₂* + H*", "surface": "Si(001)-2×1: rows of dimers, eight to a cell. It is clean but for the reacting site. The site is the two atoms of one dimer (Si and Ge), of which the first bears SiH₃ and the second H. In the equation, * marks a group on the surface.", "series": [{"series": "decomposition of an adsorbed fragment, as the site's atoms change (reaction: SiH₃* → SiH₂* + H*; crystal: Si; face: (001)-2×1; cover of the other sites: none; site: the two atoms of one dimer; other atom's group: H)", "what_changes": "the site's atoms", "here": "at the two atoms of one dimer (Si–SiH₃ and Ge–H)"}, {"series": "decomposition of an adsorbed fragment, as the reaction changes (crystal: Si; face: (001)-2×1; cover of the other sites: none; site: the two atoms of one dimer; site's atoms: Si and Ge; other atom's group: H)", "what_changes": "the reaction", "here": "SiH₃* → SiH₂* + H*, at the two atoms of one dimer (Si–SiH₃ and Ge–H)"}], "method": {"slab": "The slab has 7 atomic layers, and was built at the bulk's r²SCAN+rVV10 lattice constants. Its lowest two layers are held, as is the underside's ending of H. The top's reconstruction and cover were chosen, and weren't tested against others. For this record DFT relaxed all but the 64 held atoms of the slab's 149 (GeSi₁₁₂H₃₆), in a periodic cell of 15.37 by 15.37 Å at 90° (2.36 nm²) that is 25 Å high.", "dft": "Plane-wave PAW DFT in our DFT code, with a cutoff of 510 eV (around which the plane waves fade out), the single k-point (0.25, 0.25), Gaussian smearing of 0.02 eV and a dipole correction. Structures were converged on r²SCAN+rVV10's own forces, to 0.03 eV/Å unless a doubt says otherwise, by our optimiser, in which a learned potential only chooses the next point. Each energy is then a single point with a search for lower electronic states, magnetic ones included. The values in HSE06-D3(BJ), rev-vdW-DF2 and RPBE are such single points on r²SCAN+rVV10's structures, and not those methods' own minima or saddles. RPBE has no dispersion term, so can put a state that dispersion binds, as it does a large adsorbed molecule, far too high.", "search": "Paths were searched with the potential PET-MAD (PET-MAD-S 1.6, learned from r²SCAN without spin), with D3(BJ) added. From 13 choices of reacting atoms it relaxed 120 poses with the bonds half made, tried to climb from 22 of them to saddles, and drove the bonds from 10 other starts, and found 10 paths, repeats included. The choices were of these sorts: the group's H moves to a surface Si atom that is two bonds from its site, and its Si atom bonds to a surface Ge atom that is bonded to its site; the group's H moves to a surface Si atom that is two bonds from its site, and its Si atom bonds to a surface Si atom that is two bonds from its site; the group's H moves to a surface Si atom that is two bonds from its site, and its Si atom bonds to a surface Si atom that is three or more bonds from its site; the group's H moves to a surface Si atom that is three or more bonds from its site, and its Si atom bonds to a surface Ge atom that is bonded to its site; the group's H moves to a surface Si atom that is three or more bonds from its site, and its Si atom bonds to a surface Si atom that is two bonds from its site; the group's H moves to a surface Si atom that is three or more bonds from its site, and its Si atom bonds to a surface Si atom that is three or more bonds from its site. 3 of the lowest paths were then tried in DFT. The record gives one that runs downhill from the gas if there is one, and otherwise the lowest, preferring those without side reactions. Each saddle has a negative curvature in DFT, and was followed down on both sides. A lower path, or another reaction altogether, may exist.", "zero_point_terms": "They are harmonic, from the vibrations of 15 atoms at and around the reacting bonds, with all the others held. Each is for r²SCAN+rVV10's own states, and needn't suit a method whose value is between others.", "warnings": "The optimiser's points go through the program's interface for dynamics, which can warn of a trajectory's energy whenever the search jumps to an unrelated structure. A real change of electronic state at a given structure shows against its single point, and is then listed as a doubt."}, "known_errors": ["This sort of step missed our check against measurements. Against a barrier that we estimated from the measured lifetime of SiH₃ on Si(001) and an assumed prefactor, with zero-point terms added and the lowest of our mechanisms, r²SCAN+rVV10 was 0.34 eV too low (36% of its size). On the same structures the error was 0.34 eV (37%) in HSE06-D3(BJ), 0.53 eV (56%) in rev-vdW-DF2, 0.40 eV (43%) in RPBE.", "In 94 random steps of this kind, a second search with two to four times the tries found a path more than 0.1 eV lower, or one with no barrier, in 6, where barriers averaged 1.0 eV. Six slower ones hadn't ended, and neither search can find a mechanism that wasn't among its routes.", "On our structures, mostly of non-metals, VASP's single points repeated 133 of r²SCAN+rVV10's barriers to 0.008 eV on average (1% of their mean size), and 159 reaction energies to 0.012 eV (1%). A finer k-mesh moved such values by under 0.01 eV on average (under 1%), and by 0.17 eV at most.", "Energies are electronic ones, extrapolated to no smearing, with no zero-point, thermal or entropy terms and no spin–orbit coupling. They hold for this slab and coverage, and the slab's size wasn't varied for this case."], "doubts": ["Some of these results are doubtful; see the notes after them."], "reacting_bonds": {"site_and_mechanism": "the group's H moves to a surface Si atom that is three or more bonds from its site, and its Si atom bonds to a surface Ge atom that is bonded to its site", "bonds_to_form": ["H147–Si10", "Si146–Ge12"], "bonds_to_break": ["Si146–H147"], "bonds_free_to_break_or_stay": ["Si11–Ge12"]}, "outcome": "Two saddles were found on the path.", "values": [{"quantity": "barrier", "definition": "The energy of saddle 2 less that of the surface before the step. It's the path's largest rise from a minimum to a later saddle. The path itself starts 0.12 eV above the latter, and no barrier between those two was calculated.", "eV": {"r²SCAN+rVV10": 0.89, "HSE06-D3(BJ)": 1.04, "rev-vdW-DF2": 0.99, "RPBE": 1.09}, "agreement": "The slab's 3 methods with dispersion span 0.15 eV, or 17% of r²SCAN+rVV10's value.", "zero_point_term_to_add_eV": {"r²SCAN+rVV10": -0.05}}, {"quantity": "reverse barrier", "definition": "The energy of saddle 2 less that of the path's end. It's the largest such rise on the way back from the path's end.", "eV": {"r²SCAN+rVV10": 0.87, "HSE06-D3(BJ)": 0.96, "rev-vdW-DF2": 0.72, "RPBE": 0.7}, "agreement": "The slab's 3 methods with dispersion span 0.24 eV, or 28% of r²SCAN+rVV10's value.", "zero_point_term_to_add_eV": {"r²SCAN+rVV10": -0.06}}, {"quantity": "reaction energy", "definition": "The energy of the path's end less that of the surface before the step. It's negative where the step releases energy. The product is the minimum in which this path ends, and may not be the lowest.", "eV": {"r²SCAN+rVV10": 0.02, "HSE06-D3(BJ)": 0.08, "rev-vdW-DF2": 0.27, "RPBE": 0.39}, "agreement": "The slab's 3 methods with dispersion agree on the sign, and span 0.25 eV.", "zero_point_term_to_add_eV": {"r²SCAN+rVV10": 0.0}}, {"quantity": "reaction energy to the lowest product found", "definition": "The same equation's energy, to the lowest product of a separate search over sites and conformers, which was built by rule and relaxed by DFT. No path to that product was calculated. This case's series take this value. Its route or site, before it relaxed: the group's Si atom bridges to a Si atom of the next dimer along the row, and what it loses takes that dimer's other atom. In it Si15 is bonded to Si27, Si16, Si31 and Si146; Si16 is bonded to H147, Si28, Si32 and Si15; Si146 is bonded to H149, H148, Si15 and Si11; H147 is bonded to Si16.", "eV": {"r²SCAN+rVV10": -0.91, "HSE06-D3(BJ)": -0.83, "rev-vdW-DF2": -0.76, "RPBE": -0.69}, "agreement": "The slab's 3 methods with dispersion agree on the sign, and span 0.15 eV, or 16% of r²SCAN+rVV10's value. RPBE, without dispersion, has the same sign as r²SCAN+rVV10."}], "rate_constants": {"about": "log₁₀ of rates in s⁻¹ over one saddle at one site, by harmonic transition-state theory. Each takes its method's energies, and r²SCAN+rVV10's quantum vibrations of the atoms that the zero-point terms cover, with those under 50 cm⁻¹ raised to that. The spread is that of the methods with dispersion. It isn't the whole error, since tunnelling, other paths, anharmonic motion and the other atoms' entropy are left out. None is given where a barrier is too low for the theory, or from a molecule that the method binds by under 3kT. They haven't been checked against measurements, and aren't rates of growth or etching.", "tables": [{"of": "From the surface before the step over saddle 2.", "rates": [{"celsius": 400, "log10_per_second": {"r²SCAN+rVV10": 6.1, "HSE06-D3(BJ)": 4.9, "rev-vdW-DF2": 5.3, "RPBE": 4.6}, "spread_in_decades": 1.2}, {"celsius": 600, "log10_per_second": {"r²SCAN+rVV10": 7.6, "HSE06-D3(BJ)": 6.6, "rev-vdW-DF2": 7.0, "RPBE": 6.4}, "spread_in_decades": 1.0}, {"celsius": 800, "log10_per_second": {"r²SCAN+rVV10": 8.5, "HSE06-D3(BJ)": 7.7, "rev-vdW-DF2": 8.0, "RPBE": 7.5}, "spread_in_decades": 0.8}, {"celsius": 1000, "log10_per_second": {"r²SCAN+rVV10": 9.1, "HSE06-D3(BJ)": 8.5, "rev-vdW-DF2": 8.7, "RPBE": 8.3}, "spread_in_decades": 0.6}]}, {"of": "Backwards from the path's end over saddle 2.", "rates": [{"celsius": 400, "log10_per_second": {"r²SCAN+rVV10": 7.2, "HSE06-D3(BJ)": 6.5, "rev-vdW-DF2": 8.3, "RPBE": 8.5}, "spread_in_decades": 1.8}, {"celsius": 600, "log10_per_second": {"r²SCAN+rVV10": 8.7, "HSE06-D3(BJ)": 8.1, "rev-vdW-DF2": 9.5, "RPBE": 9.6}, "spread_in_decades": 1.4}, {"celsius": 800, "log10_per_second": {"r²SCAN+rVV10": 9.6, "HSE06-D3(BJ)": 9.1, "rev-vdW-DF2": 10.3, "RPBE": 10.4}, "spread_in_decades": 1.2}, {"celsius": 1000, "log10_per_second": {"r²SCAN+rVV10": 10.2, "HSE06-D3(BJ)": 9.8, "rev-vdW-DF2": 10.8, "RPBE": 10.9}, "spread_in_decades": 1.0}]}]}, "notes": ["HSE06-D3(BJ)'s values are less sure, since the program warned of the surface before the step, saddle 1, saddle 2 and the path's end (dispersion reference change, gap may close)."], "states": {"about": "All of these are r²SCAN+rVV10's, unless a key names another method. An atom's number is its place in the cell, and a bonded neighbour is any atom within about 1.3 times the sum of the covalent radii, which at a saddle can be a mere contact. Energies count from the surface before the step, with any arriving gas far away. An imaginary wavenumber is from DFT's curvature along a direction that the optimiser's model gave, so its size is a lower limit. Stiff vibrations are the harmonic ones above 1300 cm⁻¹, of the atoms around the reacting bonds alone. Bader's charges are left out where their basins were doubtful, and on a slab with covalent bonds between like atoms, where their signs can mislead. Löwdin's are on another scale, and are too positive by the electrons that their orbitals miss, as their mean shows. Atoms' moments are Hirshfeld's. A slab's gap and edges are those of the whole thin slab at its k-points, surface states and underside included, so they aren't the material's own. Those points omit Γ, so they can overstate even the slab's gap, and serve only to compare states. The dipole is the whole cell's, and is positive where its positive end is on top.", "in_order": [{"state": "the surface before the step", "is": "a minimum", "energy_eV": 0.0, "lengths_Å": {"H147–Si10": 3.46, "Si146–Ge12": 3.87, "Si146–H147": 1.49, "Si11–Ge12": 2.44}, "stiff_vibrations_per_cm": [2069, 2195, 2214, 2218], "bonded_neighbours_Å": {"Si10": "Si9 2.33, Si26 2.39, Si22 2.39", "Si11": "Si146 2.34, Si27 2.36, Si23 2.36, Ge12 2.44", "Ge12": "H145 1.53, Si24 2.40, Si28 2.40, Si11 2.44", "Si146": "H149 1.48, H148 1.48, H147 1.49, Si11 2.34", "H147": "Si146 1.49"}, "loewdin_charges_e": {"Si10": -0.12, "Si11": 0.03, "Ge12": 0.06, "Si146": 0.41, "H147": -0.07, "mean of all atoms": 0.04}, "gap_eV": {"r²SCAN+rVV10": 0.64, "HSE06-D3(BJ)": 1.02}, "band_edges_from_the_vacuum_eV": {"r²SCAN+rVV10": {"highest_filled": -5.29, "lowest_empty": -4.65}, "HSE06-D3(BJ)": {"highest_filled": -5.46, "lowest_empty": -4.44}}, "dipole_e_Å": -0.22}, {"state": "the path's start", "is": "a minimum", "energy_eV": 0.12, "lengths_Å": {"H147–Si10": 3.69, "Si146–Ge12": 3.92, "Si146–H147": 1.49, "Si11–Ge12": 2.44}}, {"state": "saddle 1", "is": "a saddle", "energy_eV": 0.85, "lengths_Å": {"H147–Si10": 1.66, "Si146–Ge12": 4.45, "Si146–H147": 1.98, "Si11–Ge12": 2.51}, "angles_deg": {"Si146–H147–Si10": 156, "H147–Si146–Ge12": 145, "Si11–Ge12–Si146": 23}, "imaginary_wavenumber_per_cm": 831, "stiff_vibrations_per_cm": [2067, 2183, 2210], "bonded_neighbours_Å": {"Si10": "H147 1.66, Si26 2.34, Si22 2.35, Si9 2.43", "Si11": "Si146 2.35, Si27 2.35, Si23 2.35, Ge12 2.51", "Ge12": "H145 1.54, Si28 2.43, Si24 2.43, Si11 2.51", "Si146": "H148 1.49, H149 1.49, Si11 2.35", "H147": "Si10 1.66"}, "loewdin_charges_e": {"Si10": 0.15, "Si11": 0.03, "Ge12": 0.07, "Si146": 0.34, "H147": -0.07, "mean of all atoms": 0.04}, "moments_muB": {"cell": -2.0, "Si9": -0.63, "Si146": -0.39, "Si10": -0.24}, "gap_eV": {"r²SCAN+rVV10": 0.59, "HSE06-D3(BJ)": 0.91}, "dipole_e_Å": -0.14}, {"state": "intermediate 1", "is": "a minimum", "energy_eV": 0.48, "lengths_Å": {"H147–Si10": 1.49, "Si146–Ge12": 3.98, "Si146–H147": 3.76, "Si11–Ge12": 2.46}}, {"state": "saddle 2", "is": "a saddle", "energy_eV": 0.89, "lengths_Å": {"H147–Si10": 1.49, "Si146–Ge12": 2.91, "Si146–H147": 5.23, "Si11–Ge12": 2.53}, "angles_deg": {"Si146–H147–Si10": 118, "H147–Si146–Ge12": 127, "Si11–Ge12–Si146": 48}, "imaginary_wavenumber_per_cm": 194, "stiff_vibrations_per_cm": [1994, 2168, 2215, 2247], "bonded_neighbours_Å": {"Si10": "H147 1.49, Si26 2.36, Si22 2.36, Si9 2.39", "Si11": "Si146 2.26, Si23 2.35, Si27 2.35, Ge12 2.53", "Ge12": "H145 1.55, Si28 2.41, Si24 2.41, Si11 2.53, Si146 2.91", "Si146": "H149 1.48, H148 1.48, Si11 2.26, Ge12 2.91", "H147": "Si10 1.49"}, "loewdin_charges_e": {"Si10": 0.18, "Si11": 0.08, "Ge12": 0.05, "Si146": 0.41, "H147": -0.04, "mean of all atoms": 0.04}, "moments_muB": {"cell": 0.0, "Si9": 0.57, "Si146": -0.23, "Si16": -0.14, "Si8": -0.14}, "gap_eV": {"r²SCAN+rVV10": 0.26, "HSE06-D3(BJ)": 0.39}, "dipole_e_Å": 0.05}, {"state": "the path's end", "is": "a minimum", "energy_eV": 0.02, "lengths_Å": {"H147–Si10": 1.49, "Si146–Ge12": 2.38, "Si146–H147": 5.88, "Si11–Ge12": 3.72}, "stiff_vibrations_per_cm": [2012, 2174, 2184, 2200], "bonded_neighbours_Å": {"Si10": "H147 1.49, Si26 2.36, Si22 2.36, Si9 2.39", "Si11": "Si146 2.32, Si27 2.34, Si23 2.34", "Ge12": "H145 1.54, Si146 2.38, Si28 2.39, Si24 2.39", "Si146": "H149 1.49, H148 1.49, Si11 2.32, Ge12 2.38", "H147": "Si10 1.49"}, "loewdin_charges_e": {"Si10": 0.19, "Si11": 0.0, "Ge12": 0.04, "Si146": 0.32, "H147": -0.04, "mean of all atoms": 0.04}, "moments_muB": {"cell": 0.0, "Si11": 0.57, "Si9": -0.56}, "gap_eV": {"r²SCAN+rVV10": 0.56, "HSE06-D3(BJ)": 0.91}, "dipole_e_Å": -0.16}]}, "structures": {"about": "Positions in Å of the reacting groups and the atoms that hold them, with the vacuum along +z. The slab is periodic in its plane, so two bonded atoms may be printed a cell apart. The minima and saddles are r²SCAN+rVV10's.", "the path's start": "Si9 0.70 7.69 14.81; Si10 3.00 7.69 14.89; Si11 8.29 7.69 14.99; Ge12 10.73 7.69 15.04; Si22 3.75 5.78 13.76; Si23 7.81 5.71 13.79; Si24 11.42 5.78 13.75; Si26 3.75 9.60 13.76; Si27 7.81 9.66 13.79; Si28 11.42 9.59 13.75; H145 11.32 7.69 16.46; Si146 7.44 7.69 17.17; H147 5.95 7.69 17.11; H148 7.89 6.47 17.90; H149 7.89 8.89 17.90", "saddle 1": "Si9 0.80 7.69 14.96; Si10 3.23 7.69 14.96; Si11 8.09 7.69 14.96; Ge12 10.59 7.69 15.11; Si22 3.76 5.78 13.70; Si23 7.78 5.70 13.74; Si24 11.39 5.81 13.80; Si26 3.76 9.59 13.70; Si27 7.78 9.68 13.74; Si28 11.39 9.57 13.80; H145 11.19 7.69 16.53; Si146 6.39 7.69 16.59; H147 4.49 7.69 16.04; H148 6.31 6.47 17.44; H149 6.31 8.90 17.44", "saddle 2": "Si9 0.66 7.69 14.89; Si10 3.05 7.69 14.99; Si11 8.29 7.69 14.82; Ge12 10.82 7.69 14.94; Si22 3.74 5.80 13.76; Si23 7.82 5.63 13.78; Si24 11.42 5.71 13.71; Si26 3.74 9.58 13.76; Si27 7.82 9.74 13.78; Si28 11.42 9.67 13.71; H145 11.42 7.69 16.37; Si146 8.78 7.68 17.02; H147 3.59 7.69 16.38; H148 9.23 6.45 17.72; H149 9.22 8.91 17.71", "the path's end": "Si9 0.67 7.69 14.88; Si10 3.06 7.69 14.99; Si11 7.72 7.69 15.06; Ge12 11.44 7.69 15.21; Si22 3.74 5.80 13.75; Si23 7.75 5.71 13.81; Si24 11.47 5.79 13.75; Si26 3.74 9.58 13.75; Si27 7.75 9.66 13.81; Si28 11.47 9.59 13.75; H145 12.77 7.69 15.99; Si146 9.48 7.69 16.57; H147 3.61 7.69 16.37; H148 9.50 6.47 17.43; H149 9.50 8.90 17.43"}, "notes_on_the_results": {"doubts": ["In at least one state a bare dimer is flat, with opposed spins, where the clean face's are buckled. ", "The program warned of the lowest product in HSE06-D3(BJ) (dispersion reference change).", "Another proposed path, which might be lower, came to nothing in DFT. The path has a hump, at which no saddle was found.", "The total spin changes between the path's start and saddle 1. The crossing between the spin states wasn't calculated, and may lie higher or slow the step.", "The total spin changes between saddle 1 and intermediate 1. The crossing between the spin states wasn't calculated, and may lie higher or slow the step.", "The single point of saddle 1 has a force of 0.12 eV/Å, where the run that made its structure had 0.03.", "The program warned of the electronic state or energy of saddle 1 (misaligned moment).", "The program warned of the electronic state or energy of saddle 2 (changed spin)."]}, "run_times": ["relaxations with the learned potential PET-MAD and D3(BJ) (149 atoms): 58 s on 8 vCPUs (Intel Xeon).", "r²SCAN+rVV10 relaxation in our DFT code, with the learned potential PET-MAD choosing the steps, 13 runs (149 atoms): 79 to 744 s each on 16 vCPUs (AMD EPYC, Intel Xeon).", "r²SCAN+rVV10 single point in our DFT code, with a search for lower electronic states, 25 runs (149 atoms): 129 to 1,837 s each on 16 vCPUs (AMD EPYC, Intel Xeon).", "search for the step's paths with the learned potential PET-MAD and D3(BJ) (149 atoms): 4,701 s on 16 vCPUs (Intel Xeon).", "r²SCAN+rVV10 search for saddles and their ends in our DFT code, with the learned potential PET-MAD choosing the steps, 2 runs (149 atoms): 9,880 to 16,745 s each on 16 vCPUs (AMD EPYC).", "rev-vdW-DF2 single point in our DFT code, with a search for lower electronic states, 2 runs (149 atoms): 105 to 170 s each on 16 vCPUs (AMD EPYC, Intel Xeon).", "RPBE single point in our DFT code, with a search for lower electronic states, 2 runs (149 atoms): 47 to 84 s each on 16 vCPUs (AMD EPYC).", "HSE06-D3(BJ) single point in our DFT code, with a search for lower electronic states (149 atoms): 32 s on one H200.", "rev-vdW-DF2 single points on 3 structures in our DFT code, with a search for lower electronic states (149 atoms): 589 s on 16 vCPUs (AMD EPYC).", "RPBE single points on 3 structures in our DFT code, with a search for lower electronic states (149 atoms): 410 s on 16 vCPUs (AMD EPYC).", "HSE06-D3(BJ) single points on 3 structures in our DFT code, with a search for lower electronic states (149 atoms): 75 s on one H200.", "r²SCAN+rVV10 force constants by finite differences in our DFT code, 4 runs (149 atoms): 1,215 to 5,901 s each on 16 vCPUs (AMD EPYC).", "search for the lowest product with the learned potential PET-MAD and D3(BJ) (149 atoms): 533 s on 16 vCPUs (AMD EPYC).", "HSE06-D3(BJ) single point in our DFT code, with a search for lower electronic states (149 atoms): 1,884 s on 16 vCPUs (Intel Xeon)."]}